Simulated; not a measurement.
{"formula": "LaRh2Al9", "space_group": "P6/mmm", "property": "electric field gradients and quadrupole couplings", "method": {"name": "r²SCAN", "program": "dft", "known_error": "In our tests on 74 crystals, 83 quadrupole couplings of various elements lay typically 10% from the measured ones, and within 25% four times in five, though small ones can be far off."}, "notes": ["The gradients are for atoms at rest. Vzz is the tensor's principal value of largest size. A coupling is the size of eQVzz/h, for the isotope's tabulated quadrupole moment Q (Stone, IAEA, INDC(NDS)-0833, 2021). A site's number counts its element's sites in the structure's order."], "caution": "Some of these results are doubtful; see the notes after them.", "values": {"sites": {"La": {"Vzz_1e21_V_per_m2": -4.1, "asymmetry": 0.0, "isotope": "139La", "quadrupole_coupling_size_MHz": 20.4, "highest_NQR_line_MHz": 4.37}, "Rh": {"Vzz_1e21_V_per_m2": -3.84, "asymmetry": 0.0}, "Al1": {"Vzz_1e21_V_per_m2": -6.3, "asymmetry": 0.38, "Vzz_axis": "at right angles to c (towards a neighbouring Rh)", "isotope": "27Al", "quadrupole_coupling_size_MHz": 22.3, "highest_NQR_line_MHz": 6.52}, "Al2": {"Vzz_1e21_V_per_m2": 0.85, "asymmetry": 0.61, "Vzz_axis": "at right angles to c", "isotope": "27Al", "quadrupole_coupling_size_MHz": 3.03, "highest_NQR_line_MHz": 0.855}}}, "structure": {"cell": {"a": 8.018, "c": 3.969}, "sites": [["La", "1a", 0, 0, 0], ["Rh", "2c", "1/3", "2/3", 0], ["Al", "3f", 0.5, 0, 0], ["Al", "6m", 0.2093, 0.4186, 0.5]], "relaxed_in": "r²SCAN", "starting_structure": "a calculated one from the Alexandria database"}, "ground_state": {"method": "r²SCAN", "program": "dft", "energy_above_hull_meV_per_atom": 63, "magnetic_order": "none"}, "notes_on_the_results": {"notes": ["By Löwdin's projections, Al1's p orbital along the axis of Vzz holds 0.84 electrons, and the two across it 0.62 each on average; Al2's p orbital along the axis of Vzz holds 0.71 electrons, and the two across it 0.75 each on average. These counts move charge from anions to cations, so they compare only between sites with like neighbours, and to about 0.03 electron. In our tests such counts followed large changes of a gradient, but not always those of about 10%.", "At La and Rh, a coarser mesh of k-points may change the gradient by up to a quarter, or by 0.04 × 10²¹ V/m² where it is small.", "The remaining notes are on the crystal's structure and ground state.", "Another structure of this formula, one from Alexandria in space group I4_1/amd, lies 53 meV per atom below the crystal."]}, "run_times": {"this_property": ["r²SCAN single point with electric field gradients (12 atoms, 1,024 k-points): 11 s on 16 vCPUs (Intel Xeon).", "r²SCAN single point with electric field gradients (12 atoms, 468 k-points): 19 s on 4 vCPUs (Intel Xeon).", "r²SCAN single point (12 atoms, 468 k-points): 28 s on 4 vCPUs (Intel Xeon).", "Together these used 6.1 vCPU-minutes."]}}